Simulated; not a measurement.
{"formula": "Ga4V2O9", "space_group": "P-3c1", "property": "electronic permittivity and Born charges", "method": {"name": "HSE06 perturbation theory, with the ions held, on the structure from r²SCAN+U (U = 1 eV on V), in its magnetic order and averaged over that order's domains", "program": "dft", "known_error": "In our tests of HSE06 on 15 magnetic insulators, beside four in which it gave no value or didn't finish, the electronic permittivity was typically 6% from the measured one, and no crystal's mean error was much over 10%, except in two compounds of Eu, whose values were 20 and 51% too high."}, "notes": ["The indices and the reflectance, at normal incidence, hold well below the gap and above the vibrations, and the polarisability is by Clausius and Mossotti's relation. A single permittivity is a mean over directions, and the single index and the reflectance follow from the mean electronic permittivity. The principal indices are listed lowest first, and the birefringence is their spread.", "Tensors have x along a and y in the plane of a and b, and a Born tensor is that of the atom at its site's listed position, with a row for each direction of the field. An element's sites are numbered in the structure's order.", "The structure's stability wasn't tested in HSE06.", "The remaining notes are on the crystal's structure and ground state.", "In our tests on oxides, the gap in r²SCAN with a U missed measured ones by 0.5 eV on average, and was about as often too wide as too narrow.", "r²SCAN+U can choose the wrong magnetic order, or give one to a crystal that really has none."], "caution": "Some of these results are doubtful; see the notes after them.", "structure": {"cell": {"a": 5.019, "c": 13.554}, "sites": [["Ga", "4d", "1/3", "2/3", 0.0218], ["Ga", "4d", "1/3", "2/3", 0.3132], ["V", "4c", 0, 0, 0.146], ["O", "6f", 0.3072, 0, 0.25], ["O", "12g", 0.0292, 0.3674, 0.9174]], "relaxed_in": "r²SCAN+U (U = 1 eV on V)", "starting_structure": "a calculated one from the Alexandria database"}, "values": {"electronic_permittivity": 4.3, "refractive_index": 2.07, "principal_refractive_indices": [2.027, 2.098, 2.098], "birefringence": 0.071, "reflectance_below_the_gap": 0.122, "electronic_polarisability_Å3_per_formula_unit": 18.5, "electronic_permittivity_tensor": [[4.4, 0, 0], [0, 4.4, 0], [0, 0, 4.11]], "born_charges_e": [{"site": "Ga1", "mean": 3.51, "tensor": [[3.49, -0.03, 0], [0.03, 3.49, 0], [0, 0, 3.54]]}, {"site": "Ga2", "mean": 3.35, "tensor": [[3.45, 0.11, 0], [-0.11, 3.45, 0], [0, 0, 3.16]]}, {"site": "V", "mean": 3.64, "tensor": [[3.77, 0.16, 0], [-0.16, 3.77, 0], [0, 0, 3.38]]}, {"site": "O1", "mean": -2.18, "tensor": [[-2.3, 0, 0], [0, -2.01, 0.49], [0, 0.51, -2.24]]}, {"site": "O2", "mean": -2.41, "tensor": [[-2.15, 0.22, 0.46], [0.14, -2.84, -0.53], [0.54, -0.41, -2.24]]}]}, "ground_state": {"method": "r²SCAN+U", "program": "dft", "energy_above_hull_meV_per_atom": 41, "magnetic_order": "antiferromagnetic"}, "notes_on_the_results": {"notes": ["Where the gap without exact exchange is narrow or closed, as it is here, HSE06's electronic permittivity can be far off."]}, "run_times": {"this_property": ["HSE06 single point (60 atoms, 16 k-points, spin-polarised): 4.2 h on 16 vCPUs (Intel Xeon).", "HSE06 DFPT permittivity and Born charges with their ground state (60 atoms, 16 k-points, further k-points of its own for the field's response, spin-polarised): 34 min on 32 vCPUs (Intel Xeon).", "Together these used 85 vCPU-hours."]}}